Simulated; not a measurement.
{"formula": "MgV2O4", "space_group": "Cm", "property": "band gap and magnetic moments under pressure", "method": {"name": "r²SCAN+U (U = 1 eV on V), from cells of slightly less and more volume with the shape and atoms relaxed, at 0 K", "program": "dft", "known_error": "In our tests of r²SCAN on nine mostly stiff crystals without moments, the gap's dE/d ln V was on average 1.0 eV from the measured one and its dE/dP 7 meV per GPa, though a soft crystal's error per GPa can be many times that, and those tests say nothing of a magnet's slopes."}, "notes": ["The remaining notes are on the crystal's structure and ground state.", "In our tests on oxides, the gap in r²SCAN with a U missed measured ones by 0.5 eV on average, and was about as often too wide as too narrow.", "r²SCAN+U can choose the wrong magnetic order, or give one to a crystal that really has none.", "With a U, an order of the d orbitals can distort a crystal far more than it really does."], "structure": {"cell": {"a": 10.288, "b": 5.924, "c": 5.953, "beta": 124.63}, "sites": [["Mg", "2a", 0, 0, 0], ["Mg", "2a", 0.3761, 0, 0.1272], ["V", "2a", 0.0006, 0, 0.4926], ["V", "2a", 0.6218, 0, 0.8655], ["V", "4b", 0.2474, 0.2461, 0.4946], ["O", "2a", 0.243, 0, 0.2673], ["O", "2a", 0.2435, 0, 0.7252], ["O", "2a", 0.7518, 0, 0.2578], ["O", "2a", 0.7535, 0, 0.73], ["O", "4b", 0.0106, 0.2313, 0.2664], ["O", "4b", 0.4907, 0.2645, 0.7328]], "relaxed_in": "r²SCAN+U (U = 1 eV on V)", "starting_structure": "a calculated one from the Alexandria database"}, "values": {"gap_slope_with_pressure_meV_per_GPa": -11.5, "gap_slope_with_log_volume_eV": 2.06, "least_direct_gap_slope_with_log_volume_eV": 1.9, "log_moment_slope_with_log_volume": 0.24, "hydrostatic_bulk_modulus_GPa": 180}, "ground_state": {"method": "r²SCAN+U", "program": "dft", "energy_above_hull_meV_per_atom": 38, "band_gap_eV": 1.3, "magnetic_order": "antiferromagnetic"}, "notes_on_the_results": {"notes": ["With 2% less and more volume (steps of 0.02 in ln V), and the shape and atoms relaxed, in the same magnetic order, the pressure changes by +3.76 and −3.45 GPa, which is a bulk modulus of 180 GPa. Each 1% of volume changes a by 0.36%, b by 0.34% and c by 0.32%, and the angles too.", "The r²SCAN+U gap changes by −45 meV when squeezed and by +38 meV when stretched, so dE/d ln V is 2.06 eV and dE/dP is −11.5 meV per GPa.", "The least direct gap changes by −39 meV when squeezed and by +37 meV when stretched, so its dE/d ln V is 1.90 eV and its dE/dP is −10.5 meV per GPa.", "The integral of the spin density's size, which is 0.57 μB per atom, changes by −0.48% when squeezed and by +0.47% when stretched, so d ln m/d ln V is 0.24.", "The remaining notes are on the crystal's structure and ground state.", "The crystal's structure is within 0.1 Å of space group R3m.", "The crystal's relaxation began in space group R3m with 14 atoms in the primitive cell, and didn't keep that symmetry.", "The crystal lies 38 meV per atom above another structure of this formula, one from the Materials Project in space group I4_1/a."]}, "run_times": {"this_property": ["r²SCAN+U relaxation in a fixed cell, 7 runs (28 atoms, 147 k-points, spin-polarised): from 54 s (2 steps) to 1.8 min (5 steps) on 16 vCPUs (AMD EPYC), summing to 9.0 min.", "r²SCAN+U single point with band energies, 3 runs (28 atoms, 147 k-points, spin-polarised): from 37 s to 48 s (both of those: bands at 41 k-points) on 16 vCPUs (AMD EPYC), summing to 2.0 min.", "Together these used 2.9 vCPU-hours."]}}